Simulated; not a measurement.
{"formula": "BaYSi4N7", "space_group": "P6_3mc", "property": "phonon spectrum", "method": {"name": "harmonic phonons by finite displacements in r²SCAN", "program": "The DFT code for the forces and phonopy 4.13 for the interpolation, with our own scripts for the force constants and sums", "known_error": "In our tests of r²SCAN on insulators without moments, the highest optical frequency at Γ, without any longitudinal shift, was typically 1.3% from the measured one (91 crystals) and the entropy at 298 K 1.2% (62), with nine in ten within about 6 and 4%, but one soft polar mode was 30% too low."}, "notes": ["The force constants are from frozen waves at 4 distinct wavevectors, on a superlattice that is at least 12 Å across.", "The LO–TO splitting is from Born charges and ε∞ found by perturbation theory with r²SCAN.", "The optical frequencies at Γ are without the shift of the longitudinal modes.", "The sums over the modes are given whether or not the crystal survives to each temperature, and leave out anharmonicity and thermal expansion.", "An instability between the calculated wavevectors could be missed, as could a weak one to a uniform strain.", "The Debye temperature is that of a Debye spectrum with the same mean frequency, and can lie far from the usual one, which rests on the sound waves.", "The dispersion's lines are in the reciprocal axes of the conventional cell, and run from Γ up to the wave that doubles the primitive cell. A point with * is interpolated, which is least sure for the lowest branches, and can make a real mode imaginary. At ζ = 0 the longitudinal modes have their shift for that direction.", "The remaining notes are on the crystal's structure and ground state.", "The gap in r²SCAN is typically 20 to 30% too narrow, by our tests."], "structure": {"cell": {"a": 6.058, "c": 9.87}, "sites": [["Ba", "2b", "1/3", "2/3", 0], ["Y", "2b", "1/3", "2/3", 0.3733], ["Si", "2a", 0, 0, 0.4516], ["Si", "6c", 0.1742, 0.8258, 0.6832], ["N", "2a", 0, 0, 0.2605], ["N", "6c", 0.1524, 0.8476, 0.5113], ["N", "6c", 0.4874, 0.5126, 0.7355]], "relaxed_in": "r²SCAN", "starting_structure": "a calculated one from the Materials Project"}, "values": {"has_imaginary_modes": false, "highest_frequency_cm-1": 1055, "optical_frequencies_at_gamma_cm-1": [102, 102, 119, 135, 135, 141, 149, 152, 152, 173, 191, 191, 204, 204, 209, 233, 260, 260, 280, 280, 294, 294, 296, 326, 326, 353, 355, 397, 397, 405, 405, 421, 438, 438, 442, 442, 444, 492, 492, 517, 517, 526, 531, 531, 559, 565, 565, 585, 618, 665, 694, 734, 734, 745, 745, 780, 787, 787, 791, 795, 798, 798, 847, 847, 872, 884, 884, 897, 897, 948, 948, 950, 950, 983, 1045], "highest_longitudinal_frequency_at_gamma_cm-1": 1055, "frequencies_at_zone_boundary_cm-1": {"A": [75, 75, 75, 75, 114, 114, 140, 140, 140, 140, 161, 161, 171, 171, 197, 197, 197, 197, 258, 258, 270, 270, 270, 270, 312, 312, 312, 312, 354, 354, 400, 400, 400, 400, 440, 440, 440, 440, 469, 469, 503, 503, 503, 503, 533, 533, 550, 550, 550, 550, 611, 611, 697, 697, 740, 740, 740, 740, 790, 790, 792, 792, 792, 792, 847, 847, 860, 860, 891, 891, 891, 891, 949, 949, 949, 949, 1050, 1050], "M": [101, 105, 105, 108, 116, 117, 144, 145, 164, 169, 177, 185, 195, 199, 210, 218, 229, 242, 250, 263, 265, 267, 296, 298, 311, 322, 334, 339, 360, 368, 382, 394, 396, 396, 438, 446, 457, 470, 476, 479, 488, 497, 507, 513, 515, 529, 536, 556, 566, 578, 580, 598, 650, 698, 722, 732, 732, 743, 761, 766, 778, 784, 785, 790, 857, 858, 861, 883, 888, 892, 930, 945, 949, 950, 983, 1001, 1003, 1014], "L": [104, 104, 107, 107, 119, 119, 147, 147, 155, 155, 187, 187, 200, 200, 211, 211, 239, 239, 244, 244, 266, 266, 308, 308, 324, 324, 336, 336, 348, 348, 388, 388, 395, 395, 441, 441, 472, 472, 477, 477, 497, 497, 501, 501, 532, 532, 551, 551, 565, 565, 590, 590, 671, 671, 727, 727, 736, 736, 766, 766, 782, 782, 784, 784, 859, 859, 874, 874, 888, 888, 936, 936, 950, 950, 991, 991, 1011, 1011]}, "dispersion_cm-1": {"(ζ, 0, 0)": {"ζ = 0": [0, 0, 0, 102, 102, 119, 135, 140, 141, 149, 152, 152, 173, 191, 191, 204, 209, 219, 233, 260, 262, 280, 280, 294, 294, 296, 326, 340, 353, 355, 397, 397, 405, 421, 438, 438, 439, 442, 444, 446, 492, 502, 517, 517, 526, 531, 531, 559, 565, 585, 585, 618, 665, 694, 734, 735, 745, 745, 780, 787, 791, 795, 798, 798, 833, 847, 847, 872, 884, 884, 897, 937, 948, 948, 950, 983, 1019, 1045], "ζ = 1/4*": [71, 73, 104, 106, 109, 116, 135, 144, 157, 158, 170, 173, 186, 188, 197, 216, 217, 224, 238, 258, 262, 275, 279, 287, 302, 326, 333, 343, 346, 362, 385, 396, 401, 418, 435, 441, 455, 458, 458, 464, 490, 493, 503, 516, 527, 530, 544, 559, 566, 574, 595, 597, 657, 695, 729, 737, 738, 746, 768, 776, 780, 783, 794, 794, 850, 852, 853, 875, 884, 896, 913, 941, 949, 950, 967, 989, 1014, 1031], "ζ = 1/2": [101, 105, 105, 108, 116, 117, 144, 145, 164, 169, 177, 185, 195, 199, 210, 218, 229, 242, 250, 263, 265, 267, 296, 298, 311, 322, 334, 339, 360, 368, 382, 394, 396, 396, 438, 446, 457, 470, 476, 479, 488, 497, 507, 513, 515, 529, 536, 556, 566, 578, 580, 598, 650, 698, 722, 732, 732, 743, 761, 766, 778, 784, 785, 790, 857, 858, 861, 883, 888, 892, 930, 945, 949, 950, 983, 1001, 1003, 1014]}, "(ζ, ζ, 0)": {"ζ = 0": [0, 0, 0, 102, 102, 119, 135, 140, 141, 149, 152, 152, 173, 191, 191, 204, 209, 219, 233, 260, 262, 280, 280, 294, 294, 296, 326, 340, 353, 355, 397, 397, 405, 421, 438, 438, 439, 442, 444, 446, 492, 502, 517, 517, 526, 531, 531, 559, 565, 585, 585, 618, 665, 694, 734, 735, 745, 745, 780, 787, 791, 795, 798, 798, 833, 847, 847, 872, 884, 884, 897, 937, 948, 948, 950, 983, 1019, 1045], "ζ = 1/3*": [106, 106, 108, 108, 114, 114, 150, 162, 162, 174, 174, 184, 213, 216, 224, 232, 232, 234, 234, 248, 276, 276, 286, 286, 309, 332, 332, 358, 358, 367, 382, 392, 392, 411, 455, 455, 455, 455, 459, 459, 469, 492, 516, 516, 531, 548, 548, 548, 563, 563, 591, 591, 646, 689, 731, 731, 751, 751, 753, 759, 765, 772, 787, 787, 859, 859, 870, 870, 901, 901, 930, 937, 956, 956, 990, 990, 1001, 1008], "ζ = 1/2": [101, 105, 105, 108, 116, 117, 144, 145, 164, 169, 177, 185, 195, 199, 210, 218, 229, 242, 250, 263, 265, 267, 296, 298, 311, 322, 334, 339, 360, 368, 382, 394, 396, 396, 438, 446, 457, 470, 476, 479, 488, 497, 507, 513, 515, 529, 536, 556, 566, 578, 580, 598, 650, 698, 722, 732, 732, 743, 761, 766, 778, 784, 785, 790, 857, 858, 861, 883, 888, 892, 930, 945, 949, 950, 983, 1001, 1003, 1014]}, "(0, 0, ζ)": {"ζ = 0": [0, 0, 0, 102, 102, 119, 135, 135, 148, 149, 152, 152, 173, 191, 191, 204, 204, 209, 256, 260, 260, 280, 280, 294, 294, 296, 326, 326, 353, 355, 397, 397, 405, 405, 421, 438, 438, 442, 442, 482, 492, 492, 517, 517, 526, 531, 531, 563, 565, 565, 597, 618, 692, 694, 734, 734, 745, 745, 787, 787, 791, 795, 798, 798, 846, 847, 847, 872, 884, 884, 897, 897, 948, 948, 950, 950, 1045, 1055], "ζ = 1/4*": [41, 41, 72, 96, 96, 119, 136, 136, 148, 148, 150, 153, 169, 192, 192, 202, 202, 202, 255, 263, 263, 277, 277, 277, 300, 300, 322, 322, 354, 355, 398, 398, 404, 404, 439, 439, 440, 442, 442, 480, 496, 496, 511, 511, 527, 538, 538, 551, 561, 561, 604, 616, 694, 696, 736, 736, 744, 744, 789, 789, 790, 792, 796, 796, 847, 847, 851, 869, 886, 886, 895, 895, 948, 948, 949, 949, 1047, 1054], "ζ = 1/2": [75, 75, 75, 75, 114, 114, 140, 140, 140, 140, 161, 161, 171, 171, 197, 197, 197, 197, 258, 258, 270, 270, 270, 270, 312, 312, 312, 312, 354, 354, 400, 400, 400, 400, 440, 440, 440, 440, 469, 469, 503, 503, 503, 503, 533, 533, 550, 550, 550, 550, 611, 611, 697, 697, 740, 740, 740, 740, 790, 790, 792, 792, 792, 792, 847, 847, 860, 860, 891, 891, 891, 891, 949, 949, 949, 949, 1050, 1050]}}, "density_of_states": {"bin_width_cm-1": 100, "percent_of_modes": [2, 15, 13, 11, 12, 12, 3, 13, 8, 8, 3]}, "mean_frequency_cm-1": 503, "mean_frequency_by_element_cm-1": {"Ba": 116, "Y": 197, "Si": 508, "N": 600}, "debye_temperature_of_the_mean_frequency_K": 965, "widest_gap_cm-1": 35, "branch_groups": [{"branches": 6, "range_cm-1": [0, 119], "kinetic_energy_percent": {"Ba": 84}}, {"branches": 24, "range_cm-1": [134, 370], "kinetic_energy_percent": {"N": 39, "Si": 35, "Y": 22}}, {"branches": 22, "range_cm-1": [377, 618], "kinetic_energy_percent": {"N": 60, "Si": 39}}, {"branches": 2, "range_cm-1": [646, 698], "kinetic_energy_percent": {"N": 78, "Si": 22}}, {"branches": 10, "range_cm-1": [722, 798], "kinetic_energy_percent": {"N": 70, "Si": 30}}, {"branches": 14, "range_cm-1": [833, 1055], "kinetic_energy_percent": {"N": 76, "Si": 24}}], "zero_point_energy_meV_per_atom": 93.6, "vibrational_free_energy_meV_per_atom": {"50 K": 93, "100 K": 93, "200 K": 87, "298 K": 76, "600 K": 11, "1000 K": -127}, "vibrational_entropy_J_per_K_mol_atoms": {"50 K": 0.6, "100 K": 2.8, "200 K": 8.4, "298 K": 13.8, "600 K": 27.0, "1000 K": 38.6}, "isochoric_heat_capacity_J_per_K_mol_atoms": {"50 K": 1.6, "100 K": 5.2, "200 K": 11.3, "298 K": 15.7, "600 K": 21.6, "1000 K": 23.6}, "isochoric_specific_heat_at_298_K_J_per_g_K": 0.466, "mean_on_site_force_constant_N_per_m": {"Ba": 121, "Y": 242, "Si": 522, "N": 351}, "rms_displacement_along_one_axis_at_298_K_Å": {"Ba": 0.068, "Y": 0.057, "Si": 0.054, "N": 0.067}, "rms_displacement_along_one_axis_at_0_K_Å": {"Ba": 0.034, "Y": 0.033, "Si": 0.039, "N": 0.051}, "rms_displacement_by_axis_at_298_K_Å": {"Ba": {"c": 0.067, "perpendicular to c": 0.069}, "Y": {"c": 0.056, "perpendicular to c": 0.058}, "Si": {"c": 0.053, "perpendicular to c": 0.054}, "N": {"c": 0.065, "perpendicular to c": 0.068}}}, "ground_state": {"method": "r²SCAN", "program": "dft", "energy_above_hull_meV_per_atom": 0, "magnetic_order": "none"}, "notes_on_the_results": {"notes": ["The zone's boundary is listed only where a wave doubles the cell. The softest mode there has 53% of its kinetic energy on Ba, 19% on Y, 16% on Si and 13% on N, and moves the atoms mostly perpendicular to c. Ba moves furthest."]}, "run_times": {"this_property": ["r²SCAN single point (26 atoms, 144 k-points): 31 s on 4 vCPUs (AMD EPYC).", "r²SCAN single point, 78 runs: from 13 s (26 atoms, 144 k-points) to 50 s (52 atoms, 72 k-points) on 16 vCPUs (AMD EPYC), summing to 42 min.", "r²SCAN DFPT permittivity and Born charges with their ground state (26 atoms, 48 k-points, further k-points of its own for the field's response): 14 s on 16 vCPUs (AMD EPYC).", "phonopy, phonon spectrum and thermal properties from given force constants (26 atoms): 7 s on 4 vCPUs (AMD EPYC).", "phonopy, phonon density of states from given force constants (26 atoms): 4 s on 4 vCPUs (AMD EPYC).", "phonopy, phonon dispersion from given force constants (26 atoms): 3 s on 4 vCPUs (AMD EPYC).", "Together these used 11 vCPU-hours."]}}